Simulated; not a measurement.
{"formula": "FeCo2Pt9", "space_group": "P4/mmm", "property": "band gap", "method": {"name": "HSE06, without phonons or spin–orbit coupling", "program": "dft", "known_error": "In our tests HSE06 closed several narrow gaps, of up to 0.3 eV, and an optical one of 0.75 eV. A zero can also be false where the real crystal has a lower symmetry."}, "notes": ["The remaining notes are on the crystal's structure and ground state.", "r²SCAN puts the magnetic metals Cr, Fe and Co too low in energy beside many of their compounds, so one that has been made can seem unstable, most of all where that element is among its competing phases.", "r²SCAN can give a metal moments that are too large, or that the real one lacks, and can choose the wrong order."], "structure": {"cell": {"a": 3.877, "c": 11.628}, "sites": [["Fe", "1a", 0, 0, 0], ["Co", "2g", 0, 0, 0.3349], ["Pt", "1c", 0.5, 0.5, 0], ["Pt", "2e", 0, 0.5, 0.5], ["Pt", "2h", 0.5, 0.5, 0.3333], ["Pt", "4i", 0, 0.5, 0.1663]], "relaxed_in": "r²SCAN", "starting_structure": "a calculated one from the Alexandria database"}, "values": {"band_gap_eV": 0.0}, "ground_state": {"method": "r²SCAN", "program": "dft", "energy_above_hull_meV_per_atom": 2, "band_gap_eV": 0.0, "band_gap_with_spin_orbit_eV": 0.0, "magnetic_order": "ferromagnetic"}, "notes_on_the_results": {"notes": ["Neither spin has a gap at the Fermi level in HSE06."]}, "run_times": {"this_property": ["HSE06 single point with band energies (12 atoms, 147 k-points, bands at 13 k-points, spin-polarised): 3.7 min on 16 vCPUs (Intel Xeon).", "HSE06 single point (12 atoms, 147 k-points, spin-polarised): 67 s on 16 vCPUs (Intel Xeon).", "Together these used 77 vCPU-minutes."]}}